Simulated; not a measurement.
{"formula": "Ag2NiPdF6", "space_group": "P-1", "property": "relaxed structure and formation energy", "method": {"name": "r²SCAN+U (U = 2.4 eV on Ni)", "program": "dft", "known_error": "On oxides and halides with a U in our tests, it missed measured formation enthalpies by 0.03 eV per atom and volumes by 1% on average. Its competing phases and elements may have used any of our builds. Put on one zero, their energies agreed within 0.13 meV per atom in nine of ten, but about one magnetic run in fifty ended in another state."}, "notes": ["A learned potential took the relaxation's first steps, and DFT finished it. No distortion of lower symmetry was looked for, except any that an order of spins or orbitals brings, so the crystal may be unstable against one.", "The hull is built from a list of measured and predicted phases of these elements, in the same method. Most of those were relaxed by a learned potential and then loosely by DFT, which in a few left the potential's cell as it was.", "The energies of the metals with a U, and of O₂, F₂ and Cl₂, each have a shift that is fitted to measured formation enthalpies.", "In our tests on fluorides of Cr and Co, the method favoured the metal's higher valence by about 0.2 eV per metal atom, which bears on the energy above the hull.", "A label such as Ag1 counts that element's sites, in the structure's order.", "The formation energy is relative to fcc Ag, Ni's fitted energy, fcc Pd (ferromagnetic in r²SCAN, unlike the real metal; the moments lower that metal by about 10 meV per Pd atom) and F₂'s fitted energy.", "Our list of phases has no other structure of this formula, so none was compared.", "In our tests on five chlorides and bromides, the gap in r²SCAN with a U was up to 1.5 eV too narrow. We have tested no fluoride, whose gap may be several eV too narrow.", "r²SCAN+U can choose the wrong magnetic order, or give one to a crystal that really has none."], "caution": "Some of these results are doubtful; see the notes after them.", "structure": {"cell": {"a": 5.947, "b": 6.511, "c": 7.319, "alpha": 85.77, "beta": 83.37, "gamma": 72.38}, "sites": [["Ag", "2i", 0.0125, 0.5504, 0.2374], ["Ag", "2i", 0.4332, 0.0872, 0.246], ["Ni", "1a", 0, 0, 0], ["Ni", "1h", 0.5, 0.5, 0.5], ["Pd", "1b", 0, 0, 0.5], ["Pd", "1e", 0.5, 0.5, 0], ["F", "2i", 0.1166, 0.2407, 0.0397], ["F", "2i", 0.1255, 0.0335, 0.7324], ["F", "2i", 0.2542, 0.3677, 0.4625], ["F", "2i", 0.309, 0.7963, 0.4224], ["F", "2i", 0.3364, 0.8114, 0.042], ["F", "2i", 0.3613, 0.5436, 0.7631]], "relaxed_in": "r²SCAN+U (U = 2.4 eV on Ni)", "before_relaxation": {"source": "a calculated one from the Alexandria database", "space_group": "P-1", "cell": {"a": 6.174, "b": 6.717, "c": 7.409, "alpha": 84.47, "beta": 82.94, "gamma": 70.47}, "sites": [["Ag", "2i", 0.0072, 0.544, 0.2344], ["Ag", "2i", 0.4262, 0.0978, 0.2468], ["Ni", "1a", 0, 0, 0], ["Ni", "1h", 0.5, 0.5, 0.5], ["Pd", "1b", 0, 0, 0.5], ["Pd", "1e", 0.5, 0.5, 0], ["F", "2i", 0.111, 0.2344, 0.0391], ["F", "2i", 0.1156, 0.0433, 0.7306], ["F", "2i", 0.2554, 0.3858, 0.4583], ["F", "2i", 0.3185, 0.8084, 0.4294], ["F", "2i", 0.3364, 0.8104, 0.0354], ["F", "2i", 0.3612, 0.5355, 0.7642]]}}, "values": {"formation_energy_eV_per_atom": -1.572, "energy_above_hull_meV_per_atom": 30, "band_gap_eV": 1.3, "gap_is_direct": true, "least_direct_gap_eV": 1.3, "density_g_per_cm3": 6.13, "volume_Å3_per_atom": 13.4, "magnetic_order": "ferromagnetic", "kind_of_order_is_decided_in_this_method": false, "net_moment_μB_per_formula_unit": 2.0, "dimensions_of_bonding": 3, "is_polar": false, "nearest_neighbours_Å": {"Ni–F": 1.95, "Pd–F": 1.96, "Ag–F": 2.33}, "neighbours": {"Ag1": "6 F at 2.33 to 2.60 Å [2 more F at 3.10 to 3.18 Å]", "Ag2": "6 F at 2.42 to 2.65 Å [1 more F at 3.00 Å]", "Ni1 and Ni2": "6 F at 1.95 to 2.05 Å [NiF₆ octahedron, angles 85 to 95°]", "Pd1 and Pd2": "4 F at 1.96 to 2.00 Å [PdF₄ square]", "F1 and F3": "1 Ni at 1.95 to 1.96 Å and 3 Ag at 2.33 to 2.55 Å", "F2 and F5": "1 Pd at 1.99 to 2.00 Å, 1 Ni at 2.03 to 2.05 Å (Pd–F–Ni 131°) and 2 Ag at 2.52 to 2.65 Å", "F4 and F6": "1 Pd at 1.96 to 1.97 Å, 1 Ni at 2.00 to 2.01 Å (Pd–F–Ni 134 to 137°) and 1 Ag at 2.46 to 2.48 Å"}, "shortest_distances_of_other_pairs_Å": {"Ag–Pd": 3.14, "Ag–Ni": 3.28, "Ag–Ag": 3.29, "Ni–Pd": 3.66}, "lowest_mixture_of_other_formulas": [{"formula": "Ag2PdF4", "space_group": "P2_1/c", "share_of_atoms": 0.7, "formation_energy_eV_per_atom": -1.3, "structure_is_by_analogy": true}, {"formula": "NiF2", "space_group": "P4_2/mnm", "share_of_atoms": 0.3, "formation_energy_eV_per_atom": -2.309, "structure_is_from": "the Materials Project"}], "energy_above_that_mixture_meV_per_atom": 30}, "notes_on_the_results": {"notes": ["Another state ties with parallel spins, which are shown by convention.", "Through its 6 F, Ag1 shares edges with 3 Ag and 2 Ni, and corners with 3 Ag (Ag–F–Ag 106 to 149°), 2 Ni and 2 Pd. Through its 6 F, Ag2 shares edges with 2 Ag and 2 Ni, and corners with 3 Ag (Ag–F–Ag 106 to 149°), 2 Ni and 4 Pd. Through its 6 F, Ni1 shares edges with 6 Ag, and corners with 2 Ag and 4 Pd. Through its 6 F, Ni2 shares edges with 2 Ag, and corners with 6 Ag and 4 Pd. Through its 4 F, each Pd shares corners with 6 Ag and 4 Ni.", "The magnetic order is undecided, since the lowest states are too close to rank with confidence.", "Occupations of the d shells' natural orbitals, out of 1 for each spin, with U = 2.4 eV on Ni: Ni1, majority 1.00 × 3, 0.99 × 2 and minority 1.00 × 3, 0.12, 0.09; Ni2, majority 1.00 × 3, 0.99 × 2 and minority 1.00 × 2, 0.99, 0.12, 0.09.", "The band gap is direct, at Γ. Both edges of the gap belong to the minority spin."]}, "run_times": {"relaxation_and_ground_state": ["The learned potential PET-OMat, first guess at the structure, which DFT may not use (20 atoms): 9 s on 4 vCPUs (AMD EPYC).", "r²SCAN+U single point, 22 runs (spin-polarised): from 9 s (20 atoms, 36 k-points, light settings) to 83 s (40 atoms, 80 k-points) on 16 vCPUs, summing to 9.5 min.", "r²SCAN+U single point (20 atoms, 36 k-points, light settings): 11 s on 4 vCPUs (AMD EPYC).", "r²SCAN+U relaxation (20 atoms, 36 k-points, spin-polarised, 7 steps): 26 s on 16 vCPUs (AMD EPYC).", "r²SCAN+U single point with band energies, 2 runs (20 atoms, 160 k-points, spin-polarised): 33 s (bands at 7 k-points) and 59 s (bands at 155 k-points) on 16 vCPUs (AMD EPYC).", "Together these used 3.1 vCPU-hours."]}}